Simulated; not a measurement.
{"formula": "Mg6In5Ga", "space_group": "C2/m", "property": "orbital make-up of the electronic states", "method": {"name": "r²SCAN, with Löwdin's projections of the states", "program": "our DFT code", "known_error": "In our tests on 61 crystals, our DFT code and VASP agreed within 0.05 eV on a centre and 1 point on a share nine times in ten, but another choice of orbitals often changes a share by 10 to 60% of itself, and typically moves a centre by 0.1 eV, or by 0.3 for an early metal's d and 0.7 for a metal's p."}, "notes": ["Our DFT code projects the states on free atoms' orbitals, made orthogonal by Löwdin's method, and our own script averages over energy, so counts and shares are approximate.", "A shell's centre is the mean energy of the middle 80% of its filled states, over all its element's atoms, and its marks are the means around their 10% and 90% points. Its count includes its share of the bonds, so a formally empty shell has one too.", "Energies are from the Fermi level, and states are counted down to −17 eV. A shell may have gaps between its marks, so its centre is a mean and needn't be a level. Weight in a distant band can pull a mark far out, and the centre too.", "Densities of states are of both spins, and are converged to about 5%, except beside narrow peaks and in dips. Those at the Fermi level are averaged over about 0.1 eV, so beside a steep edge they take in its tail.", "The rest of the states lies in shells that aren't named, such as most elements' outer s, or in no orbital, as between the atoms. Most metals' empty p shells aren't projected on, so their neighbours' counts and shares take in part of that weight.", "These states are calculated without spin–orbit coupling, which would split In 5p."], "caution": "The crystal's structure or ground state is in some doubt; see the notes after the results.", "structure": {"cell": {"a": 9.663, "b": 9.98, "c": 5.747, "beta": 101.56}, "sites": [["Mg", "4i", 0.2538, 0, 0.7421], ["Mg", "8j", 0.2458, 0.3372, 0.7477], ["In", "2a", 0, 0, 0], ["In", "4g", 0, 0.3347, 0], ["In", "4h", 0, 0.1694, 0.5], ["Ga", "2d", 0, 0.5, 0.5]], "relaxed_in": "r²SCAN", "starting_structure": "a calculated one from the Alexandria database"}, "values": {"filled_shells": {"In 5s": {"electrons_per_atom": 1.5, "centre_eV": -5.15, "lower_mark_eV": -8.4, "upper_mark_eV": -1.3}, "In 5p": {"electrons_per_atom": 2.6, "centre_eV": -2.91, "lower_mark_eV": -6.9, "upper_mark_eV": -0.5}, "Ga 4s": {"electrons_per_atom": 1.6, "centre_eV": -5.58, "lower_mark_eV": -8.5, "upper_mark_eV": -1.6}, "Ga 4p": {"electrons_per_atom": 2.6, "centre_eV": -2.73, "lower_mark_eV": -6.6, "upper_mark_eV": -0.5}}, "states_at_the_fermi_level_per_eV_per_atom": 0.35, "mean_states_per_eV_per_atom_in_ranges_from_the_fermi_level": {"−1.5 to 0 eV": 0.39, "−0.3 to 0 eV": 0.37, "0 to 0.3 eV": 0.35, "0 to 1.5 eV": 0.35}, "shares_at_the_fermi_level_percent": {"In 5p": 52, "In 5s": 12, "Ga 4p": 11, "Ga 4s": 2, "the rest": 23}, "states_at_the_fermi_level_per_eV_per_atom_of_its_element": {"In 5s": 0.1, "In 5p": 0.44, "Ga 4s": 0.095, "Ga 4p": 0.48}}, "ground_state": {"method": "r²SCAN", "program": "our DFT code", "energy_above_hull_meV_per_atom": 40, "magnetic_order": "none"}, "notes_on_the_results": {"notes": ["Within 1.5 eV of the Fermi level the density of states, per eV and atom and averaged over about 0.1 eV, is highest (0.44) at −1.30 eV. Within 1.5 eV of the Fermi level it is lowest (0.31) at +1.00 eV.", "The remaining notes are on the crystal's structure and ground state.", "Another structure of this formula, one from Alexandria in space group Cmmm, lies 26 meV per atom below the crystal."]}, "run_times": {"this_property": ["Our DFT code, r²SCAN single point with density of states (12 atoms, 175 k-points, 1,200-point k-mesh for the density of states): 51 s on 16 vCPUs (Intel Xeon)."]}}